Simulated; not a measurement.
{"property": "XPS core-level shifts at a defect", "host": "4H-SiC", "formula": "SiC", "space_group": "P6_3mc", "defect": "Be on a site of Si next to an interstitial O", "symbol": "Be_Si–O_i(0)", "charge": 0, "series": ["Core-level shifts of Be in 4H-SiC", "Core-level shifts of O in 4H-SiC", "Core-level shifts of the host's atoms around a guest on a site of Si next to an interstitial O in 4H-SiC"], "method": "Every value is calculated by DFT, and not measured, in the plane-wave PAW program VASP 6.6.1. The cell has 160 sites, on a lattice from r²SCAN in our DFT code, with one mean-value k-point, a cutoff of 410 eV and the PAW files Be_GW, C, O and Si_GW. The start is the lowest state of this charge in an earlier search of many sites, shapes and spins, in r²SCAN and HSE06. Its relaxation is in the meta-GGA r²SCAN, as a closed shell. That state's bonds, charges and core levels are used to choose at most three atoms, within 5.5 Å of the defect. On that structure, r²SCAN, the screened hybrid HSE06 and the GGA PBEsol give each one's binding energy as the difference of two total energies (ΔSCF), without and with a whole core hole. Its electron leaves the cell, the valence electrons relax, and the atoms and the other core electrons are held. The hole has no spin, and there is no spin–orbit coupling. Such an energy holds a constant of the PAW file, so only its shift is given, from a reference in the same supercell. Our own code aligns each cell with the perfect one by its far atoms' core levels, and takes out the potential of a charged defect's images, as Kumagai and Oba's point charges (Phys. Rev. B 89, 195205) in the crystal's calculated static permittivity. Bader charges are from critic2, with the smooth valence density summed in the whole density's basins, so they can differ from all-electron ones. The warm-ups start from neutral atoms' density, which in a charged cell draws a harmless warning from VASP's mixer (BRMIX).", "definitions": "A positive shift is to a higher binding energy. It's that between two peaks of one sample, with one Fermi level, in the limit of few defects. A defect that moves the Fermi level also moves all the peaks together, which isn't counted. A charged defect's own potential is counted, with no screening by free carriers or by a nearby defect of the other sign. The initial-state part is from the Kohn–Sham core level in the ground state, and the screening part is the rest, which is negative where the electrons screen the hole better than at the reference. The final state is the one that an SCF with a closed shell reached, and there are no satellites, widths or intensities. Few atoms lie beside a dilute defect, so a shift doesn't show that its peak could be seen. A small v is a vacancy.", "lab_check": "This method missed its lab check, whose mark was a mean miss of 25%. On 36 shifts of a host's atom with one or two known bonds changed, r²SCAN's mean miss was 0.63 eV, or 56% of the measured shifts' mean size (59% in HSE06 and 52% in PBEsol). Of the 34 that were measured at 0.3 eV or more, it gave 33 the right sign and 1 almost no shift, but it gave the smaller shift of Si–H in silicon the wrong sign. All are lines of O, C, Si, Ge or As, so no metal's line was checked, and none was measured at a lone defect in a bulk crystal. They are of the same bond at a surface, at an interface or in a film, where its strain, screening and charge differ. Our shift was too large in 13 of the 14 where our defect was charged (mostly O–H), and too small in 15 of the 22 where it was neutral. On 6 shifts between two forms of a guest, mostly in heavily doped or implanted samples, r²SCAN's mean miss was 2.55 eV (89%), with every sign right. Most of that miss is from two shifts in SiO₂ between forms of opposite charge, which it made about 2.5 times too large.", "known_error": "In our tests in r²SCAN, a cell about twice as large moved 35 shifts at 16 charged defects by a mean 0.02 eV (1.5% of their mean size) and at most 0.08, and 12 shifts at 6 neutral ones by a mean 0.04 eV (6%) and at most 0.15, at a deep defect in silicon. A cutoff of 600 eV with harder PAW files for the light elements moved 20 shifts by a mean 0.01 eV (0.7%). Like atoms' core levels in the perfect cells differ by up to 0.04 eV, and mostly by under 0.01, so a shift of under 0.1 eV means little. Searching 61 defects again, with three times the random moves, found a lower state at 7 of their 183 stable charges (4%).", "notes": ["For Be 1s, r²SCAN's initial-state shifts are rough, and so are its screening parts. The whole shifts aren't affected."], "lines": [{"line": "Be 1s", "atom": "Be1", "which": "the defect's own Be", "neighbours_in_r²SCAN": "1 O at 1.50 Å and 2 C at 1.71 Å", "Bader_charge_in_r²SCAN_e": 1.64, "against": "the line of Be_Si(-2) in the same crystal", "shift_eV": {"r²SCAN": 1.64, "HSE06": 1.63, "PBEsol": 1.57}, "agreement_between_methods": "The three methods agree on the sign. They span 0.07 eV, or 4% of their mean size.", "alignment_and_images_included_in_r²SCAN_eV": 0.72, "reference_sites_in_r²SCAN": [{"neighbours": "4 C at 1.90 to 1.91 Å", "Bader_charge_e": 1.64}]}, {"line": "O 1s", "atom": "O2", "which": "the defect's own O", "neighbours_in_r²SCAN": "1 Be at 1.50 Å and 2 C at 1.58 Å", "Bader_charge_in_r²SCAN_e": -1.15, "against": "the line of O_C(+2) in the same crystal", "shift_eV": {"r²SCAN": -1.7, "HSE06": -1.62, "PBEsol": -1.46}, "agreement_between_methods": "The three methods agree on the sign. They span 0.24 eV, or 15% of their mean size.", "parts_in_r²SCAN_eV": {"initial_state": -2.04, "screening": 0.34}, "alignment_and_images_included_in_r²SCAN_eV": -0.7, "reference_sites_in_r²SCAN": [{"neighbours": "4 Si at 2.00 to 2.02 Å", "Bader_charge_e": -1.66}]}, {"line": "C 1s", "atom": "C3", "which": "the C whose bonds the defect changes most, or one of several such, which is on or near a site of its own, 1.6 Å from the nearest part of the defect", "neighbours_in_r²SCAN": "1 O at 1.58 Å and 3 Si at 1.86 to 2.00 Å", "Bader_charge_in_r²SCAN_e": -1.59, "against": "the line of C on the same kind of site in the perfect crystal", "shift_eV": {"r²SCAN": 1.91, "HSE06": 2.03, "PBEsol": 1.8}, "shift_from_the_mean_line_of_all_its_sites_eV": {"r²SCAN": 1.93, "HSE06": 2.06, "PBEsol": 1.82}, "agreement_between_methods": "The three methods agree on the sign. They span 0.23 eV, or 12% of their mean size.", "parts_in_r²SCAN_eV": {"initial_state": 1.95, "screening": -0.04}, "alignment_and_images_included_in_r²SCAN_eV": -0.03, "reference_sites_in_r²SCAN": [{"share": 0.5, "neighbours": "4 Si at 1.88 to 1.90 Å", "Bader_charge_e": -2.73, "shift_from_the_mean_eV": -0.03}, {"is_this_atom's": true, "share": 0.5, "neighbours": "4 Si at 1.89 Å", "Bader_charge_e": -2.73, "shift_from_the_mean_eV": 0.03}]}], "structure_in_r²SCAN": {"shape": "One Be lies 0.65 Å from a 4-fold site of Si, with 1 O at 1.50 Å and 2 C at 1.71 Å. One O lies 0.86 Å from a 4-fold site of Si, with 1 Be at 1.50 Å and 2 C at 1.58 Å. Those two atoms are 1.50 Å apart. The site of Si that holds Be and O is of kind 2 of 2, which has 4 C at 1.89 to 1.90 Å in the perfect crystal.", "largest_force_eV_per_Å": 0.03, "triplet_above_the_closed_shell_at_this_structure_and_k_point_eV": 2.69, "nearest_and_most_shifted_atoms": {"columns": "atom, x, y and z (Å from the defect's middle), Bader charge (e), and initial-state shift (eV; Be 1s, C 1s, O 1s and Si 2p) from its own site in the perfect crystal, or for one of the defect's own atoms from its reference", "rows": ["O2 0.004 0.553 -0.506 -1.15 -2.04", "C3 -1.490 1.051 -0.598 -1.59 +1.95", "C4 1.495 1.059 -0.597 -1.59 +1.95", "C5 -0.001 -0.070 2.146 -2.80 -0.81", "C6 -0.005 -1.966 -0.458 -2.79 -1.00", "Si7 1.546 0.924 -2.466 +2.77 -0.05", "Si8 -1.546 0.922 -2.468 +2.77 -0.06", "Si9 -0.002 -1.814 2.725 +2.75 -0.24", "Si10 1.521 -2.730 0.164 +2.75 -0.28", "Si11 -1.531 -2.738 0.162 +2.75 -0.28", "Si12 -1.528 2.749 0.161 +2.75 -0.09", "Si13 1.534 2.760 0.162 +2.75 -0.04", "C14 0.000 1.804 -3.044 -2.73 -0.06", "Si15 -0.001 -1.783 -2.314 +2.74 -0.11", "Si16 -1.509 0.860 2.671 +2.74 -0.11", "Si17 -3.005 -0.023 0.155 +2.66 +0.39", "Si18 3.002 -0.014 0.156 +2.66 +0.38"]}, "references": {"Be_Si(-2)": "One Be lies on a 4-fold site of Si, with 4 C at 1.90 to 1.91 Å. The site of Si that holds Be is of kind 2 of 2, which has 4 C at 1.89 to 1.90 Å in the perfect crystal.", "O_C(+2)": "One O lies on a 4-fold site of C, with 4 Si at 2.00 to 2.02 Å. The site of C that holds O is of kind 1 of 2, which has 4 Si at 1.88 to 1.90 Å in the perfect crystal."}, "primitive_cell_Å": ["3.0779 0.0000 0.0000", "-1.5390 2.6655 0.0000", "0.0000 0.0000 10.0772"], "supercell_matrix": [[0, 4, 0], [2, -1, -1], [-5, -2, 0]], "nearest_image_Å": 12.3}, "run_times": ["r²SCAN relaxation in VASP, with core levels and a triplet's single point, 3 runs (160 to 161 atoms): 433 to 881 s each on 16 vCPUs (AMD EPYC, Intel Xeon).", "r²SCAN relaxation of the perfect cell in VASP, with core levels and Bader charges (160 atoms): 369 s on 16 vCPUs (AMD EPYC).", "r²SCAN single point in VASP, and its Bader charges in critic2, 4 runs (160 to 161 atoms): 209 to 310 s each on 16 vCPUs (AMD EPYC, Intel Xeon).", "r²SCAN single points without a core hole and with each, in VASP, from a semilocal warm-up, 4 runs (160 to 161 atoms): 382 to 752 s each on 16 vCPUs (AMD EPYC).", "HSE06 single point without a core hole, in VASP, from a semilocal warm-up, 4 runs (160 to 161 atoms): 555 to 713 s each on 16 vCPUs (AMD EPYC).", "HSE06 single point with a core hole, in VASP, from a semilocal warm-up, 7 runs (160 to 161 atoms): 361 to 757 s each on 16 vCPUs (AMD EPYC, Intel Xeon).", "PBEsol single points without a core hole and with each, in VASP, from a semilocal warm-up, 4 runs (160 to 161 atoms): 113 to 345 s each on 16 vCPUs (AMD EPYC).", "PBEsol single point without a core hole, in VASP, from a semilocal warm-up (160 atoms): 72 s on 16 vCPUs (AMD EPYC)."]}